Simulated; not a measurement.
{"formula": "LaAc5P6", "space_group": "C2/m", "property": "Bader charges", "method": {"name": "r²SCAN+rVV10, with Bader's analysis of the density", "program": "our DFT code", "known_error": "In our tests on over 100 crystals, our DFT code's and VASP's mean charges of an element differed by 0.01 e in the median, and by about 0.3 e at most, in perchlorates, where our DFT code's match a calculation with all the electrons."}, "notes": ["A Bader charge is not an oxidation state: in a salt it's usually smaller, and in an alloy it also counts how the atoms share the space.", "Our own script averages the atoms' charges, and gives any maximum of the density on a bond between two like atoms of a non-metal or metalloid to those atoms.", "The values leave out spin–orbit coupling."], "caution": "The crystal's structure or ground state is in some doubt; see the notes after the results.", "structure": {"cell": {"a": 7.656, "b": 13.261, "c": 7.657, "beta": 109.48}, "sites": [["La", "2a", 0, 0, 0], ["Ac", "2d", 0, 0.5, 0.5], ["Ac", "4g", 0, 0.3335, 0], ["Ac", "4h", 0, 0.1668, 0.5], ["P", "4i", 0.2456, 0, 0.7532], ["P", "8j", 0.2462, 0.164, 0.2469]], "relaxed_in": "r²SCAN+rVV10", "starting_structure": "a calculated one from the Alexandria database"}, "values": {"mean_charges_e": {"La": 1.75, "Ac": 1.87, "P": -1.85}, "mean_basin_volumes_Å3": {"La": 23.1, "Ac": 26.1, "P": 35.5}}, "ground_state": {"method": "r²SCAN+rVV10", "program": "our DFT code", "energy_above_hull_meV_per_atom": 6, "magnetic_order": "none"}, "notes_on_the_results": {"notes": ["The remaining notes are on the crystal's structure and ground state.", "In r²SCAN+rVV10, a gap as narrow as this crystal's is often half the real one, or less."]}, "run_times": {"this_property": ["Our DFT code, r²SCAN+rVV10 single point with Bader charges (12 atoms, 5×5×5 k-mesh): 12 s on 16 vCPUs (AMD EPYC)."]}}